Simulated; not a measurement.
{"material": "amorphous Al₁O₁.₀₉N₀.₂₇ on monolayer MoSe₂", "family": "amorphous insulators on monolayer channels", "design": {"channel": "MoSe2", "host": "Al", "guest": null, "share": 0.3, "nitrogen": 0.2}, "what": "one periodic stack of amorphous Al₁O₁.₀₉N₀.₂₇ and monolayer MoSe₂, with two interfaces", "formula": "Al64Mo12H8N18O73Se24", "method": "A stack is periodic, with one perfect trigonal prismatic sheet of 12 formula units between the two faces of a film of the insulator. The film was melted and quenched alone by the learned potential PET-MAD, with every mass set to 25 u, and four hydrogens on each face, which extra anions balance (two H₂O in an oxide). Restraints kept it within 21 Å, the anions apart, and each hydrogen on an anion near its face. That potential, with D3's dispersion, laid the sheet on the film and set the stack's height. Then r²SCAN+rVV10 relaxed its atoms for up to about eight steps at Γ, and r²SCAN at one other k-point lined up the sheet and the film's middle by the potentials at their atoms. The insulator's edges are medians over 6 cells of the glass alone, which PET-MAD quenched and r²SCAN relaxed. They are from PBE0 with 1/ε∞ of exact exchange, in one snapshot of PET-MAD's zero-point and 300 K vibrations. The sheet is cut from the 2H crystal, as r²SCAN+rVV10 relaxes that. Its edges are the free sheet's in HSE06, each moved as spin–orbit coupling moves r²SCAN's. The code is our DFT code, but for the crystal, the spin–orbit shifts and the glass's ε∞, which are VASP's.", "check_against_measurements": {"summary": "This method failed its check, against 20 barriers for holes by photoemission on MoS₂ and WS₂ of one or more layers. A change of insulator was 1.31 eV off (root mean square), where 0.5 was allowed and predicting no change gives 1.28. The values were 1.0 eV off, and the worst, one each of TiO₂ and ZnO, 2.5 eV. Three changes of channel on silica were 0.95 eV off, against 0.57. Six conduction edges by internal photoemission were from 0.4 eV too low to 1.4 eV too high. These figures are from before hydrogen was tethered to the anions in the melt. The channel's gap, which the barrier for electrons subtracts, is unchecked, as are the density, the permittivity and the bonds.", "properties": {}}, "caveats": ["The barriers rest on the dipoles of the film's faces, which the potential and the assumed amount of hydrogen set, and the standard errors leave that out. The potential feels no long-range field, and nothing keeps a film unpolarised. So a stack's barriers are for the film's middle, between faces whose own can differ by 2 eV. An insulator that is grown on a sheet may meet it quite differently, and its screening of the sheet's gap isn't included.", "A stack has a gap if r²SCAN gives it over 0.3 eV at its one k-point. The others are averaged in, and the mean is unsound if they are the majority.", "By our own rule, a cell is partly crystallised if its cations' strongest Bragg peak is over half a perfect crystal's. Glassy ones have 0.15 to 0.4 of it, and some lie between.", "The hybrid's gaps of these glasses can miss those of real films by about 2 eV either way. Silica's is 9.9 eV against a measured 8.9 (Afanas'ev and Stesmans, 2000).", "The quick quench leaves defects in some films, such as molecules of water, or silicon with under four anions."], "this_stack": {"electron_barrier_ev": 2.518, "hole_barrier_ev": 1.612, "r2scan_gap_at_one_k_point_ev": 0.883}, "mean_of_all_stacks": {"electron_barrier_ev": 1.504, "hole_barrier_ev": 2.623, "percent_with_a_gap": 100.0}, "partly_crystallised": false, "strongest_bragg_peak_of_the_cations": 0.161, "closest_pair_across_without_hydrogen": {"atoms": "Se–Al", "angstrom": 3.06}, "hydrogens_on_no_anion": 0, "oxygens_with_two_or_more_hydrogens": 0, "quench_ps": 14.4, "structure_from_learned_potential": {"lattice_angstrom": [[11.46, 0.0, 0.0], [-5.73, 9.924, 0.0], [0.0, 0.0, 26.173]], "sites_fractional": [["Mo", 0.1462, 0.6648, 0.0655], ["Se", 0.8124, 0.3322, 0.0028], ["Se", 0.8128, 0.3311, 0.129], ["Mo", 0.3115, 0.9971, 0.0648], ["Se", 0.9788, 0.6638, 0.0024], ["Se", 0.9802, 0.6658, 0.1289], ["Mo", 0.1433, 0.1615, 0.0655], ["Se", 0.8125, 0.8305, 0.0015], ["Se", 0.8128, 0.832, 0.1284], ["Mo", 0.3127, 0.4996, 0.0663], ["Se", 0.9796, 0.1652, 0.0019], ["Se", 0.9764, 0.163, 0.1277], ["Mo", 0.4795, 0.8333, 0.0643], ["Se", 0.1469, 0.4983, 0.0026], ["Se", 0.1457, 0.4986, 0.1293], ["Mo", 0.4803, 0.3314, 0.0665], ["Se", 0.1452, 0.9975, 0.0014], ["Se", 0.1451, 0.9962, 0.1287], ["Mo", 0.6465, 0.6654, 0.0654], ["Se", 0.3131, 0.3322, 0.0046], ["Se", 0.3082, 0.3277, 0.1283], ["Mo", 0.812, 0.9971, 0.0647], ["Se", 0.4792, 0.6642, 0.0021], ["Se", 0.4805, 0.6699, 0.1275], ["Mo", 0.6463, 0.1648, 0.0654], ["Se", 0.3115, 0.8309, 0.0013], ["Se", 0.3132, 0.8323, 0.1282], ["Mo", 0.813, 0.4982, 0.0661], ["Se", 0.4797, 0.1659, 0.0023], ["Se", 0.4779, 0.1618, 0.1282], ["Mo", 0.979, 0.8312, 0.0652], ["Se", 0.6458, 0.4972, 0.0027], ["Se", 0.6471, 0.4994, 0.129], ["Mo", 0.9793, 0.3317, 0.0655], ["Se", 0.6465, 0.9993, 0.0012], ["Se", 0.6458, 0.9977, 0.1281], ["Al", 0.6047, 0.8879, 0.4304], ["Al", 0.0048, 0.0946, 0.5348], ["Al", 0.7302, 0.963, 0.5481], ["N", 0.8991, 0.0277, 0.593], ["N", 0.559, 0.4794, 0.4959], ["Al", 0.4066, 0.3972, 0.4613], ["O", 0.4489, 0.4533, 0.3948], ["N", 0.5191, 0.9683, 0.8308], ["Al", 0.7431, 0.2226, 0.5868], ["N", 0.869, 0.3733, 0.7065], ["O", 0.5367, 0.7167, 0.4525], ["O", 0.7753, 0.9408, 0.4125], ["O", 0.8771, 0.8477, 0.2826], ["O", 0.2691, 0.696, 0.8291], ["O", 0.2504, 0.6057, 0.5532], ["O", 0.3021, 0.9893, 0.4411], ["Al", 0.9091, 0.3167, 0.8375], ["Al", 0.2064, 0.6774, 0.7149], ["Al", 0.9358, 0.634, 0.5617], ["O", 0.9889, 0.7768, 0.4023], ["O", 0.5748, 0.4745, 0.8269], ["O", 0.4809, 0.8898, 0.387], ["O", 0.3648, 0.2616, 0.2739], ["O", 0.8365, 0.4208, 0.8133], ["O", 0.34, 0.2133, 0.8], ["O", 0.9667, 0.472, 0.3924], ["Al", 0.6422, 0.663, 0.5011], ["O", 0.1355, 0.9882, 0.3175], ["Al", 0.4411, 0.4063, 0.6355], ["O", 0.1947, 0.2756, 0.3494], ["Al", 0.5957, 0.4925, 0.7134], ["Al", 0.3656, 0.9804, 0.6719], ["O", 0.2429, 0.8274, 0.3528], ["O", 0.1026, 0.3491, 0.6648], ["Al", 0.6897, 0.8094, 0.7132], ["O", 0.0404, 0.0121, 0.4276], ["O", 0.3185, 0.4787, 0.4844], ["O", 0.9573, 0.3395, 0.3077], ["O", 0.4009, 0.5395, 0.6336], ["Al", 0.4607, 0.9138, 0.3111], ["Al", 0.8691, 0.8489, 0.4141], ["O", 0.5601, 0.2301, 0.4554], ["Al", 0.6508, 0.1444, 0.4731], ["Al", 0.0743, 0.4259, 0.4236], ["Al", 0.1654, 0.0357, 0.678], ["O", 0.6172, 0.6411, 0.7451], ["O", 0.2232, 0.9624, 0.6306], ["Al", 0.8926, 0.6463, 0.4478], ["Al", 0.1295, 0.837, 0.7528], ["O", 0.8182, 0.1426, 0.818], ["Al", 0.2714, 0.3319, 0.2456], ["O", 0.1414, 0.1461, 0.6405], ["O", 0.4425, 0.1787, 0.3549], ["O", 0.245, 0.5285, 0.3962], ["N", 0.9509, 0.6424, 0.3093], ["Al", 0.5929, 0.679, 0.6254], ["O", 0.9233, 0.1083, 0.3273], ["Al", 0.9525, 0.4768, 0.761], ["Al", 0.401, 0.6169, 0.2713], ["O", 0.3942, 0.8709, 0.626], ["O", 0.1664, 0.7664, 0.5617], ["Al", 0.3958, 0.3611, 0.8384], ["Al", 0.2414, 0.5456, 0.8036], ["N", 0.6745, 0.7718, 0.5618], ["O", 0.4225, 0.7758, 0.2721], ["O", 0.6462, 0.5355, 0.3032], ["O", 0.7737, 0.4716, 0.4448], ["O", 0.277, 0.8509, 0.7183], ["N", 0.7631, 0.1825, 0.4168], ["O", 0.0599, 0.6535, 0.7502], ["Al", 0.4126, 0.1663, 0.4202], ["N", 0.4396, 0.4955, 0.2304], ["Al", 0.7352, 0.4694, 0.6153], ["Al", 0.5539, 0.6195, 0.8103], ["O", 0.4111, 0.3767, 0.7045], ["O", 0.0007, 0.6562, 0.4973], ["Al", 0.1408, 0.1922, 0.4093], ["Al", 0.1848, 0.434, 0.5282], ["Al", 0.2541, 0.5011, 0.6723], ["O", 0.4149, 0.0336, 0.2833], ["O", 0.807, 0.7364, 0.4691], ["O", 0.7723, 0.7843, 0.6619], ["O", 0.2858, 0.7333, 0.4594], ["Al", 0.3568, 0.6239, 0.4481], ["N", 0.6242, 0.5238, 0.6438], ["Al", 0.5309, 0.4107, 0.2617], ["O", 0.0856, 0.4796, 0.4878], ["Al", 0.3337, 0.8676, 0.8355], ["O", 0.3342, 0.1042, 0.7029], ["Al", 0.2292, 0.191, 0.579], ["Al", 0.994, 0.0138, 0.293], ["Al", 0.1561, 0.6538, 0.507], ["Al", 0.2587, 0.7153, 0.6033], ["N", 0.6049, 0.3014, 0.2461], ["N", 0.1279, 0.2698, 0.5572], ["N", 0.7402, 0.327, 0.3376], ["Al", 0.6638, 0.3785, 0.8116], ["O", 0.3673, 0.4973, 0.8211], ["O", 0.6746, 0.2965, 0.6289], ["Al", 0.2448, 0.0637, 0.8471], ["O", 0.7171, 0.9391, 0.7517], ["Al", 0.1837, 0.0375, 0.4673], ["Al", 0.3146, 0.4556, 0.3551], ["O", 0.556, 0.0732, 0.6833], ["O", 0.2415, 0.4484, 0.2871], ["O", 0.3504, 0.0158, 0.883], ["Al", 0.0798, 0.7977, 0.3419], ["O", 0.6036, 0.2666, 0.8613], ["Al", 0.8448, 0.8518, 0.6032], ["Al", 0.3132, 0.0986, 0.3062], ["Al", 0.4162, 0.2454, 0.7395], ["O", 0.7639, 0.5135, 0.5496], ["Al", 0.0644, 0.2728, 0.3068], ["O", 0.8598, 0.0569, 0.5], ["O", 0.6135, 0.7744, 0.8355], ["Al", 0.5654, 0.9471, 0.6445], ["Al", 0.8729, 0.1159, 0.4363], ["O", 0.7097, 0.2602, 0.5253], ["Al", 0.6855, 0.2649, 0.6969], ["O", 0.2138, 0.9131, 0.8089], ["Al", 0.5862, 0.5827, 0.3598], ["N", 0.1673, 0.5978, 0.6532], ["Al", 0.9167, 0.4719, 0.3251], ["N", 0.2932, 0.2158, 0.4448], ["O", 0.0589, 0.915, 0.7198], ["Al", 0.6485, 0.9318, 0.8117], ["O", 0.6086, 0.9759, 0.4883], ["N", 0.0385, 0.2565, 0.4301], ["Al", 0.7988, 0.1833, 0.3384], ["O", 0.6356, 0.0663, 0.3121], ["O", 0.3958, 0.2841, 0.591], ["O", 0.9442, 0.3208, 0.901], ["O", 0.2781, 0.5776, 0.7364], ["Al", 0.8184, 0.6864, 0.3079], ["O", 0.751, 0.7125, 0.3697], ["Al", 0.5203, 0.0992, 0.8662], ["Al", 0.1297, 0.8977, 0.5754], ["O", 0.6639, 0.0414, 0.5912], ["Al", 0.3205, 0.8576, 0.4116], ["O", 0.5696, 0.8027, 0.6649], ["O", 0.9178, 0.5376, 0.6179], ["O", 0.953, 0.7894, 0.5838], ["Al", 0.6605, 0.3973, 0.4992], ["O", 0.3175, 0.2513, 0.8887], ["Al", 0.7857, 0.3538, 0.4049], ["N", 0.606, 0.3412, 0.7422], ["N", 0.1413, 0.0349, 0.5347], ["Al", 0.9854, 0.4341, 0.6502], ["O", 0.0596, 0.428, 0.8002], ["O", 0.911, 0.2881, 0.606], ["N", 0.0951, 0.1837, 0.2504], ["O", 0.0811, 0.019, 0.8609], ["Al", 0.0209, 0.2112, 0.6204], ["Al", 0.5807, 0.1927, 0.3093], ["O", 0.4627, 0.6083, 0.3311], ["H", 0.0349, 0.1718, 0.2197], ["H", 0.7056, 0.3512, 0.2389], ["H", 0.471, 0.5243, 0.194], ["H", 0.5588, 0.2387, 0.2159], ["H", 0.3128, 0.2662, 0.9246], ["H", 0.9875, 0.4063, 0.918], ["H", 0.8445, 0.1292, 0.7842], ["H", 0.0638, 0.0839, 0.8769]]}, "structure_after_r2scan": {"lattice_angstrom": [[11.46, 0.0, 0.0], [-5.73, 9.924, 0.0], [0.0, 0.0, 26.173]], "sites_fractional": [["Mo", 0.0979, 0.6638, 0.0654], ["Se", 0.7658, 0.3287, 0.0007], ["Se", 0.7658, 0.3297, 0.1277], ["Mo", 0.2635, 0.9959, 0.065], ["Se", 0.9325, 0.6637, 0.0009], ["Se", 0.9305, 0.6625, 0.1285], ["Mo", 0.0945, 0.1592, 0.0662], ["Se", 0.7635, 0.8288, 0.0012], ["Se", 0.7635, 0.8287, 0.1286], ["Mo", 0.2644, 0.4981, 0.0664], ["Se", 0.9304, 0.1608, 0.0018], ["Se", 0.9278, 0.1607, 0.1288], ["Mo", 0.4303, 0.8306, 0.0647], ["Se", 0.0992, 0.4978, 0.0025], ["Se", 0.0966, 0.4967, 0.1294], ["Mo", 0.4315, 0.3288, 0.0656], ["Se", 0.0968, 0.996, 0.0014], ["Se", 0.096, 0.9931, 0.1292], ["Mo", 0.5974, 0.6627, 0.0648], ["Se", 0.2617, 0.3293, 0.0045], ["Se", 0.2621, 0.3271, 0.1291], ["Mo", 0.7628, 0.9949, 0.065], ["Se", 0.43, 0.6625, 0.0016], ["Se", 0.4319, 0.6668, 0.1284], ["Mo", 0.5978, 0.1631, 0.0646], ["Se", 0.2634, 0.83, 0.0011], ["Se", 0.2644, 0.8302, 0.1289], ["Mo", 0.7664, 0.496, 0.0639], ["Se", 0.4305, 0.1632, 0.0014], ["Se", 0.4305, 0.1612, 0.1284], ["Mo", 0.9302, 0.8288, 0.0649], ["Se", 0.5969, 0.4949, 0.0011], ["Se", 0.6024, 0.4962, 0.1271], ["Mo", 0.9317, 0.3287, 0.065], ["Se", 0.5971, 0.9964, 0.0008], ["Se", 0.5968, 0.9964, 0.1284], ["Al", 0.6131, 0.8877, 0.4298], ["Al", 0.0168, 0.0949, 0.5347], ["Al", 0.7455, 0.963, 0.5504], ["N", 0.9111, 0.0268, 0.5933], ["N", 0.5686, 0.4791, 0.4961], ["Al", 0.4175, 0.3982, 0.4606], ["O", 0.4583, 0.4542, 0.394], ["N", 0.5318, 0.9687, 0.8278], ["Al", 0.7544, 0.2221, 0.5865], ["N", 0.8821, 0.3731, 0.7071], ["O", 0.5459, 0.7163, 0.4517], ["O", 0.7844, 0.9407, 0.413], ["O", 0.8852, 0.8479, 0.2808], ["O", 0.2832, 0.6941, 0.8308], ["O", 0.2645, 0.6069, 0.5527], ["O", 0.3135, 0.9904, 0.4404], ["Al", 0.9207, 0.3166, 0.8379], ["Al", 0.2193, 0.6771, 0.7145], ["Al", 0.9465, 0.6332, 0.5618], ["O", 0.9975, 0.776, 0.4016], ["O", 0.5914, 0.4781, 0.828], ["O", 0.4903, 0.8894, 0.3853], ["O", 0.3699, 0.2616, 0.2732], ["O", 0.8516, 0.4229, 0.8144], ["O", 0.3585, 0.2135, 0.8037], ["O", 0.9749, 0.4705, 0.3916], ["Al", 0.6524, 0.6626, 0.5011], ["O", 0.143, 0.9878, 0.3165], ["Al", 0.4525, 0.4043, 0.6376], ["O", 0.2026, 0.2762, 0.3496], ["Al", 0.6089, 0.4922, 0.7146], ["Al", 0.3789, 0.9814, 0.6724], ["O", 0.251, 0.8274, 0.3523], ["O", 0.1135, 0.3486, 0.6651], ["Al", 0.7027, 0.8092, 0.7131], ["O", 0.0502, 0.0118, 0.428], ["O", 0.3277, 0.4776, 0.4835], ["O", 0.9628, 0.338, 0.3062], ["O", 0.4129, 0.5378, 0.6347], ["Al", 0.4702, 0.9155, 0.3098], ["Al", 0.8779, 0.8491, 0.414], ["O", 0.5719, 0.2326, 0.4541], ["Al", 0.6597, 0.1446, 0.4726], ["Al", 0.0823, 0.4257, 0.4239], ["Al", 0.1786, 0.037, 0.6787], ["O", 0.6301, 0.6419, 0.7455], ["O", 0.2359, 0.9629, 0.6314], ["Al", 0.904, 0.6476, 0.448], ["Al", 0.1423, 0.8356, 0.7528], ["O", 0.831, 0.1423, 0.8181], ["Al", 0.2753, 0.3317, 0.246], ["O", 0.1533, 0.1461, 0.641], ["O", 0.45, 0.179, 0.3541], ["O", 0.2528, 0.5279, 0.3964], ["N", 0.9585, 0.6419, 0.3083], ["Al", 0.6053, 0.6771, 0.6258], ["O", 0.9301, 0.1069, 0.3273], ["Al", 0.9661, 0.4759, 0.7615], ["Al", 0.4043, 0.6164, 0.2711], ["O", 0.4067, 0.8713, 0.6265], ["O", 0.1816, 0.7688, 0.5615], ["Al", 0.4128, 0.3656, 0.8404], ["Al", 0.255, 0.5449, 0.8038], ["N", 0.6865, 0.7711, 0.5623], ["O", 0.4298, 0.7769, 0.2705], ["O", 0.6529, 0.5381, 0.3014], ["O", 0.7856, 0.4732, 0.4451], ["O", 0.2902, 0.8506, 0.7188], ["N", 0.7723, 0.1829, 0.4159], ["O", 0.0731, 0.6526, 0.7504], ["Al", 0.4228, 0.1675, 0.4196], ["N", 0.4419, 0.4947, 0.2297], ["Al", 0.7469, 0.4682, 0.6159], ["Al", 0.5692, 0.6224, 0.8108], ["O", 0.4246, 0.3761, 0.707], ["O", 0.0124, 0.6577, 0.4976], ["Al", 0.1496, 0.1922, 0.4095], ["Al", 0.1959, 0.4337, 0.528], ["Al", 0.265, 0.5, 0.6722], ["O", 0.4226, 0.0343, 0.2823], ["O", 0.8172, 0.7365, 0.469], ["O", 0.7849, 0.7829, 0.662], ["O", 0.2957, 0.7336, 0.4585], ["Al", 0.366, 0.6235, 0.4479], ["N", 0.6361, 0.5224, 0.6449], ["Al", 0.5354, 0.4113, 0.2612], ["O", 0.0958, 0.4804, 0.4881], ["Al", 0.3481, 0.8655, 0.8348], ["O", 0.3469, 0.1039, 0.7046], ["Al", 0.2417, 0.1914, 0.5795], ["Al", 0.0013, 0.0138, 0.2925], ["Al", 0.1681, 0.6551, 0.5072], ["Al", 0.2726, 0.7158, 0.6029], ["N", 0.6093, 0.3017, 0.2451], ["N", 0.1401, 0.2698, 0.5574], ["N", 0.7473, 0.3278, 0.3372], ["Al", 0.6788, 0.381, 0.8128], ["O", 0.3831, 0.5, 0.8213], ["O", 0.6872, 0.2956, 0.6295], ["Al", 0.2592, 0.0592, 0.8459], ["O", 0.7338, 0.9416, 0.7509], ["Al", 0.1949, 0.0378, 0.4672], ["Al", 0.3224, 0.4561, 0.355], ["O", 0.5691, 0.0726, 0.6842], ["O", 0.2461, 0.4484, 0.2872], ["O", 0.3664, 0.0174, 0.8828], ["Al", 0.0879, 0.796, 0.3412], ["O", 0.6204, 0.2672, 0.8621], ["Al", 0.858, 0.851, 0.6034], ["Al", 0.3205, 0.0985, 0.3055], ["Al", 0.4304, 0.2447, 0.7416], ["O", 0.774, 0.5142, 0.5502], ["Al", 0.0705, 0.2724, 0.3078], ["O", 0.8693, 0.0577, 0.5008], ["O", 0.6319, 0.7786, 0.8358], ["Al", 0.5778, 0.9467, 0.645], ["Al", 0.8809, 0.1158, 0.4369], ["O", 0.7192, 0.2602, 0.5252], ["Al", 0.6992, 0.2646, 0.6977], ["O", 0.2252, 0.9088, 0.8096], ["Al", 0.5943, 0.5852, 0.3588], ["N", 0.1797, 0.5976, 0.6528], ["Al", 0.9238, 0.4712, 0.3244], ["N", 0.303, 0.216, 0.4445], ["O", 0.0733, 0.9169, 0.7212], ["Al", 0.6648, 0.9349, 0.8108], ["O", 0.6139, 0.9761, 0.4864], ["N", 0.0471, 0.2563, 0.4306], ["Al", 0.8059, 0.1834, 0.3385], ["O", 0.6441, 0.0678, 0.3108], ["O", 0.4075, 0.2807, 0.5937], ["O", 0.9478, 0.3153, 0.9022], ["O", 0.2894, 0.5766, 0.7366], ["Al", 0.8261, 0.6869, 0.3068], ["O", 0.7597, 0.714, 0.3687], ["Al", 0.5346, 0.0995, 0.8638], ["Al", 0.1434, 0.8989, 0.5756], ["O", 0.6753, 0.0408, 0.5914], ["Al", 0.3307, 0.858, 0.4107], ["O", 0.5818, 0.8016, 0.6653], ["O", 0.93, 0.5362, 0.6175], ["O", 0.9668, 0.7895, 0.5841], ["Al", 0.6713, 0.3987, 0.4992], ["O", 0.3419, 0.2738, 0.8947], ["Al", 0.7927, 0.3538, 0.4045], ["N", 0.6204, 0.3414, 0.7434], ["N", 0.154, 0.0358, 0.5349], ["Al", 0.9969, 0.4327, 0.6504], ["O", 0.0729, 0.4266, 0.8015], ["O", 0.922, 0.2868, 0.606], ["N", 0.1002, 0.1834, 0.2502], ["O", 0.101, 0.0252, 0.8629], ["Al", 0.0329, 0.2109, 0.6205], ["Al", 0.588, 0.1935, 0.3088], ["O", 0.4692, 0.6088, 0.3304], ["H", 0.0372, 0.1744, 0.221], ["H", 0.7094, 0.3503, 0.2371], ["H", 0.4755, 0.5267, 0.1938], ["H", 0.5605, 0.2367, 0.2159], ["H", 0.3067, 0.2965, 0.9238], ["H", 0.9925, 0.4013, 0.9188], ["H", 0.8574, 0.131, 0.7839], ["H", 0.0854, 0.0938, 0.8764]]}, "definitions": "The barrier for holes is the channel's valence edge less the insulator's, and that for electrons is the insulator's conduction edge less the channel's. By our own rule, the glass's valence edge passes over one filled level for every 20 anions, which in oxides usually puts it 0.2 to 0.7 eV under the highest, and with nitrogen can put it further. Its conduction edge passes over up to as many empty levels that are spread over fewer than ten atoms.", "run_times": ["r²SCAN and HSE06 on the channel in our DFT code, 2 runs (3 to 12 atoms): 10 to 58 s each on 16 vCPUs (AMD EPYC).", "melt, quench and vibrations of the glass with PET-MAD, 6 runs (130 atoms): 1,934 to 3,005 s each on 4 vCPUs (AMD EPYC).", "r²SCAN relaxation of the glass in our DFT code, 6 runs (130 atoms): 76 to 394 s each on 16 vCPUs (AMD EPYC, Intel Xeon).", "levels of the glass in our DFT code, once with HSE06 and twice with dielectric-dependent PBE0, 6 runs (130 atoms): 138 to 437 s each on 16 vCPUs (AMD EPYC, Intel Xeon).", "melt and quench of the film with PET-MAD, 16 runs (163 atoms): 1,079 to 4,240 s each on 4 vCPUs (AMD EPYC, Intel Xeon).", "relaxation of the sheet on the film with PET-MAD and D3, 16 runs (199 atoms): 405 to 854 s each on 4 vCPUs (AMD EPYC, Intel Xeon).", "r²SCAN+rVV10 relaxation of the stack in our DFT code, 16 runs (199 atoms): 70 to 123 s each on 16 vCPUs (AMD EPYC)."]}